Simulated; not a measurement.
{"formula": "YSc2In3Se6", "space_group": "C2/m", "property": "point defect", "of": {"defect": "Sn on In's site", "site": ["In", "2d", 0, 0.5, 0.5]}, "method": {"name": "r²SCAN+rVV10 supercell at one k-point, searched from several starting structures in PBEsol, corrected for its size, and set against HSE06's band edges", "program": "VASP 6.6.1, with our DFT code for the band edges and the permittivity, and pydefect 0.10.1 for the correction"}, "notes": ["Charges from +1 to −3 were calculated, in a supercell of 48 atoms whose images lie 11.2 Å apart. There, at one mean-value k-point, away from Γ, VASP relaxed 21 defect structures with PBEsol, and then, with r²SCAN+rVV10, the best at each charge that the defect held. A relaxation stops, often at its first step in the second functional, once it is predicted to gain under 4 meV more in the first or 8 meV in the second, and that gain is counted. One that runs out of steps may have up to 50 meV left. The size correction (after Kumagai and Oba) uses a static permittivity of 30 to 54 by axis. Of two sites it is on the one that is lowest at a charge of +1, by 0.02 eV in PBEsol. Its other charges were started only there, and on another site its levels may differ.", "Each charge's spin was chosen at a k-point that splits degenerate levels, and in PBEsol unless another came close there, so a higher one may be the true one. Only the nearest neighbours are listed, so longer bonds may be left out."], "caution": "Some of these results are doubtful; see the notes after them.", "structure": {"cell": {"a": 6.879, "b": 11.895, "c": 7.959, "beta": 106.67}, "sites": [["Y", "2a", 0, 0, 0], ["Sc", "4g", 0, 0.3332, 0], ["In", "2d", 0, 0.5, 0.5], ["In", "4h", 0, 0.1625, 0.5], ["Se", "4i", 0.2799, 0, 0.7994], ["Se", "8j", 0.2414, 0.1733, 0.2053]], "relaxed_in": "r²SCAN+rVV10", "starting_structure": "a calculated one from the Alexandria database"}, "values": {"host_band_gap_eV": 0.73, "stable_charges": [1, -1, -3], "further_charges_may_be_stable": true, "transition_levels": [{"charges": "+1/-1", "above_valence_band_eV": 0.22, "below_conduction_band_eV": 0.51}, {"charges": "-1/-3", "above_valence_band_eV": 0.31, "below_conduction_band_eV": 0.42}], "formation_energy_with_fermi_level_at_valence_band_top_eV": {"+1": 1.15, "0": 1.41, "-1": 1.59, "-2": 1.9, "-3": 2.21}, "formation_energy_with_fermi_level_in_mid_gap_eV": 1.12, "growth_for_these_energies": {"favours_the_defect": "most", "chemical_potentials_from_elements_at_0_K_eV": {"Sn": -0.15, "In": 0.0}, "in_equilibrium_with": ["the phases into which the crystal would decompose, in its place", "elemental In", "solid InSe from the Materials Project", "solid In₄SnSe₄ from the Materials Project"]}, "unpaired_electrons": {"+1": 0, "-1": 2, "-3": 0}, "capture_of_a_carrier": {"charge_before": -1, "captures": "electron", "zero_phonon_line_eV": 0.42, "relaxation_energy_eV": 0.34, "mean_phonon_energy_meV": 8, "huang_rhys_factor": 39.9, "classical_barrier_to_nonradiative_capture_eV": 0.0, "emission_peak_if_radiative_eV": null, "emission_width_at_300_K_eV": null}}, "ground_state": {"method": "r²SCAN+rVV10", "program": "our DFT code", "energy_above_hull_meV_per_atom": 40, "magnetic_order": "none"}, "notes_on_the_results": {"notes": ["Aligned by the mean electrostatic potential, HSE06's valence-band top lies 0.09 eV below r²SCAN+rVV10's, and its conduction-band bottom 0.18 eV above r²SCAN+rVV10's, whose gap is 0.46 eV with the supercell's settings. Unless it is said below, a deep level stays put while those edges move, so its depth changes by that edge's shift.", "The level (+1/−1) takes more than one electron at once, but there the charge 0 lies 0.04 eV higher, so near that a negative U isn't shown. The level (−1/−3) takes more than one electron at once, but there the charge −2 lies 0.00 eV higher, so near that a negative U isn't shown.", "At a charge of +1, it has 6 Se at 3.04 to 3.14 Å, where In had 6 Se at 3.17 to 3.24 Å. At a charge of −1, with two unpaired electrons and 41% of the atoms' spin on one Sn, it has 4 Se at 2.91 to 3.48 Å and 2 In at 3.18 to 3.23 Å, where In had 6 Se at 3.17 to 3.24 Å (of which 2 Se are now 3.63 to 3.88 Å away), and lies 0.8 Å off the site. At a charge of −3, it has 6 Se at 3.20 to 3.55 Å and 6 In at 3.24 to 3.45 Å, where In had 6 Se at 3.17 to 3.24 Å, and 6 In atoms have moved 0.6 to 0.8 Å towards the defect's site.", "These energies put the crystal 40 meV per atom above its competing phases of other formulas, so it is taken as level with them, which narrows the chemical potentials' range or fixes them.", "At a charge of −1 the defect can capture an electron from the conduction-band bottom, which frees 0.42 eV. The atoms then move, by 14.3 amu^½ Å in mass-weighted distance, and give 0.34 eV to phonons, so the emission peaks at 0.08 eV. Of that relaxation, 0.13 eV is the correction for the cell's size, mostly for the ions' polarisation beyond it. The motion and its forces are only those within the cell. By the forces that set off that motion, the phonons' mean energy is 8 meV, and so the Huang–Rhys factor is 40. That makes the band 0.13 eV wide at half its height in the cold, and 0.31 eV at 300 K. The two states' parabolas cross 0.00 eV up, which is the classical barrier to capture without light. Any error in HSE06's gap passes into these energies. This capture is at the level (−1/−2), 0.31 eV above the valence-band top and 0.42 eV below the conduction-band bottom. That isn't among the levels above, since the state at a charge of −2 misses being stable by 0.00 eV where it comes nearest. In that state, with one unpaired electron and 39% of the atoms' spin on one Sn, it has 6 Se at 3.17 to 3.50 Å and 6 In at 3.42 to 3.53 Å, where In had 6 Se at 3.17 to 3.24 Å. Stiff modes rule the phonons' mean energy, so the Huang–Rhys factor is a lower bound. By these energies so much of what the capture frees goes to phonons that it would hardly give light, so its peak and width are only for information. In our tests in GaN, this method's emission peaks were 0.15 to 0.9 eV too low.", "Not every starting structure settled in the search for a distortion that traps a hole at a charge of −3, so a lower state at a charge of −2 may have been missed.", "The remaining notes are on the crystal's structure and ground state.", "In r²SCAN+rVV10, a gap as narrow as this crystal's is often half the real one, or less."], "on_the_method": {"known_error": "Twenty donors' levels were 0.15 eV from measured ones on average, but the seven deeper than 0.1 eV were 0.4 off and the worst 1.4; formation energies were 0.5 eV off for Schottky and Frenkel pairs, nearly all in halides, and a like calculation of neutral oxygen vacancies was 0.8 eV off."}}, "run_times": {"this_property": ["Our DFT code, r²SCAN single point (12 atoms, 30 k-points): 13 s on 4 vCPUs (AMD EPYC).", "Our DFT code, r²SCAN single point (12 atoms, 160 k-points): 11 s on 16 vCPUs (AMD EPYC).", "Our DFT code, r²SCAN single point with band energies, 2 runs (12 atoms, 84 k-points): 10 s (bands at 36 k-points) and 17 s (bands at 135 k-points) on 16 vCPUs (AMD EPYC).", "Our DFT code, HSE06 single point with band energies (12 atoms, 48 k-points, bands at 4 k-points): 3.6 min on 16 vCPUs (AMD EPYC).", "Our DFT code, r²SCAN single point with band energies (12 atoms, 63 k-points, bands at 4 k-points): 14 s on 4 vCPUs (AMD EPYC).", "Our DFT code, r²SCAN DFPT Γ-point phonons, permittivity and Born charges with their ground state (12 atoms, 84 k-points, 525-point k-mesh for the density and further k-points of its own for the field's response): 5.2 min on 16 vCPUs (AMD EPYC).", "pydefect, finite-size charge corrections, 25 runs: 2 to 3 s each on 4 vCPUs, summing to 55 s.", "Its runs, timed or not, include those on the perfect crystal, and any on an element, but not those behind its hull of competing phases."]}}